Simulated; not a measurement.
{"series": "Knocking F, kicked with any ligands of its own, off Si₀.₅Ge₀.₅(100)-(2×1), with one H on each dimer atom, along the normal, after a modification (added HF)", "what_changes": "the coverage, and with it the site", "about": "These values are gathered from the members' own records, and the series may have further members that aren't given here. A pair of members is compared in the methods that have both. The methods disagree on it if two put it in opposite orders, each by more than any stated margin, and it's otherwise too close to tell if one is within that margin. Signs are counted likewise. A percentage is null where the mean size is within the margin. Agreement between methods doesn't show that they're right.", "quantities": [{"quantity": "the least kick that takes it off, in eV", "methods_and_checks": ["Molecular dynamics in r²SCAN in VASP, on few k-points, with each threshold found to within 3%. Where surfaces are compared, each has one site, chosen for its few bonds to the host, and beside a foreign atom if any is. It needn't be the easiest site. A group's atoms all get the same velocity, and the threshold for a recoil of just one of them could be quite different. A sample was searched again in other functionals. Three thresholds in r²SCAN were checked against electron-beam damage. A threshold's largest part is the energy to free an atom, which was checked by 24 elements' cohesive energies, without zero-point or spin–orbit terms. In r²SCAN those are a mean of 0.36 eV (6%) off, and the differences between elements 0.51 eV (25%), of which 94% have the right sign. The three thresholds meet the marks that were set beforehand, and those differences miss theirs, of 20%. Neither check has a surface of this sort, so it's unchecked."], "members": [{"member": "1 in the cell, or 0.8 per nm²: F from atom 78, with 1 bond to Si", "r²SCAN": 8.11}, {"member": "2 in the cell, or 1.6 per nm²: F from atom 76, with 1 bond to Si", "r²SCAN": 7.74}, {"member": "3 in the cell, or 2.4 per nm²: F from atom 81, with 1 bond to Si", "note": "F₃Si leaves. Its own record lists doubts.", "r²SCAN": 5.33}, {"member": "4 in the cell, or 3.3 per nm²: F from atom 77, with 1 bond to Si", "note": "Its own record lists doubts.", "r²SCAN": 8.17}, {"member": "6 in the cell, or 4.9 per nm²: F from atom 66, with 1 bond to Si", "r²SCAN": 7.72}]}, {"quantity": "the frozen removal energy, in eV", "methods_and_checks": ["In VASP, on few k-points. The energy to take the kicked atoms far away with every atom frozen, theirs and the slab's, as single points on the r²SCAN structure. The slab and the free atoms are each neutral, and each the lowest that a few starting spins led to. The other methods start from r²SCAN's electronic states, and only rVV10 has long-range dispersion. Nothing relaxes, so it's more than a desorption energy. It can't be measured."], "members": [{"member": "1 in the cell, or 0.8 per nm²: F from atom 78, with 1 bond to Si", "r²SCAN": 5.97, "r²SCAN+rVV10": 6.02, "PBEsol": 6.32, "RPBE": 5.71, "HSE06": 5.86}, {"member": "2 in the cell, or 1.6 per nm²: F from atom 76, with 1 bond to Si", "r²SCAN": 6.28, "r²SCAN+rVV10": 6.33, "PBEsol": 6.61, "RPBE": 5.98, "HSE06": 6.16}, {"member": "3 in the cell, or 2.4 per nm²: F from atom 81, with 1 bond to Si", "note": "Its own record lists doubts.", "r²SCAN": 6.7, "r²SCAN+rVV10": 6.74, "PBEsol": 7.0, "RPBE": 6.38, "HSE06": 6.58}, {"member": "4 in the cell, or 3.3 per nm²: F from atom 77, with 1 bond to Si", "note": "Its own record lists doubts.", "r²SCAN": 6.7, "r²SCAN+rVV10": 6.73, "PBEsol": 7.0, "RPBE": 6.38, "HSE06": 6.57}, {"member": "6 in the cell, or 4.9 per nm²: F from atom 66, with 1 bond to Si", "r²SCAN": 6.74, "r²SCAN+rVV10": 6.77, "PBEsol": 7.05, "RPBE": 6.42, "HSE06": 6.61}], "agreement": {"margin": 0.1, "all methods": {"on_each_member's_sign": {"agree": 5, "disagree": 0}, "on_each_pair's_order": {"agree": 7, "disagree": 0, "too_close_to_tell": 3}}, "r²SCAN+rVV10 against r²SCAN": {"on_each_member's_sign": {"agree": 5, "disagree": 0}, "on_each_pair's_order": {"agree": 7, "disagree": 0, "too_close_to_tell": 3}, "mean_difference": 0.04, "mean_absolute_difference_as_percent_of_the_mean_size": 0.6, "mean_absolute_difference_in_changes_between_members_as_percent_of_their_mean_size": 3.1}, "PBEsol against r²SCAN": {"on_each_member's_sign": {"agree": 5, "disagree": 0}, "on_each_pair's_order": {"agree": 7, "disagree": 0, "too_close_to_tell": 3}, "mean_difference": 0.318, "mean_absolute_difference_as_percent_of_the_mean_size": 4.9, "mean_absolute_difference_in_changes_between_members_as_percent_of_their_mean_size": 6.6}, "RPBE against r²SCAN": {"on_each_member's_sign": {"agree": 5, "disagree": 0}, "on_each_pair's_order": {"agree": 7, "disagree": 0, "too_close_to_tell": 3}, "mean_difference": -0.304, "mean_absolute_difference_as_percent_of_the_mean_size": 4.7, "mean_absolute_difference_in_changes_between_members_as_percent_of_their_mean_size": 7.1}, "HSE06 against r²SCAN": {"on_each_member's_sign": {"agree": 5, "disagree": 0}, "on_each_pair's_order": {"agree": 7, "disagree": 0, "too_close_to_tell": 3}, "mean_difference": -0.122, "mean_absolute_difference_as_percent_of_the_mean_size": 1.9, "mean_absolute_difference_in_changes_between_members_as_percent_of_their_mean_size": 2.6}}}]}